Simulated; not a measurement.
{"formula": "Sc3AlC3", "space_group": "Pnma", "property": "relaxed structure and formation energy", "method": {"name": "r²SCAN", "program": "dft", "known_error": "On alloys and other crystals with few anions or none in our tests, it missed measured formation enthalpies by 0.05 eV per atom and volumes by 1.5% on average. Its competing phases and elements may have used any of our builds. Put on one zero, their energies agreed within 0.13 meV per atom in nine of ten, but about one magnetic run in fifty ended in another state."}, "notes": ["A learned potential took the relaxation's first steps, and DFT finished it. No distortion of lower symmetry was looked for, except any that an order of spins or orbitals brings, so the crystal may be unstable against one.", "The hull is built from a list of measured and predicted phases of these elements, in the same method. Most of those were relaxed by a learned potential and then loosely by DFT, which in a few left the potential's cell as it was.", "In our tests the cohesive energies of 22 transition metals missed by 0.4 eV per atom on average, and a compound carries its elements' errors in proportion.", "A label such as Sc1 counts that element's sites, in the structure's order.", "The formation energy is relative to hcp Sc (ferromagnetic in r²SCAN, unlike the real metal; the moments lower that metal by about 40 meV per Sc atom), fcc Al and graphite.", "In an intermetallic compound, boride, carbide or silicide of a transition metal, the gap in r²SCAN can be too wide as well as too narrow."], "caution": "Some of these results are doubtful; see the notes after them.", "values": {"formation_energy_eV_per_atom": -0.597, "energy_above_hull_meV_per_atom": 22, "cohesive_energy_eV_per_atom": 6.1, "band_gap_eV": 0.25, "gap_is_direct": false, "least_direct_gap_eV": 0.28, "density_g_per_cm3": 3.68, "volume_Å3_per_atom": 12.77, "magnetic_order": "none", "dimensions_of_bonding": 3, "is_polar": false, "nearest_neighbours_Å": {"Al–C": 2.01, "Sc–C": 2.28}, "neighbours": {"Sc1 and Sc2": "5 C at 2.28 to 2.52 Å, 7 Sc at 2.88 to 3.30 Å and 2 Al at 2.80 to 2.98 Å [more C from 3.10 Å]", "Sc3": "5 C (1 at 2.29, 2 at 2.31 and 2 at 2.42 Å), 3 Al (2 at 2.85 and 1 at 2.88 Å) and 8 Sc at 2.88 to 3.30 Å [1 more C at 3.22 Å]", "Al": "4 C (2 at 2.01, 1 at 2.04 and 1 at 2.21 Å) and 7 Sc at 2.80 to 2.98 Å", "C1": "2 Al at 2.01 Å (110° apart) and 4 Sc (1 at 2.28, 1 at 2.29 and 2 at 2.42 Å)", "C2": "1 Al at 2.04 Å and 5 Sc (1 at 2.28, 2 at 2.31 and 2 at 2.34 Å)", "C3": "1 Al at 2.21 Å and 6 Sc (2 at 2.31, 2 at 2.44 and 2 at 2.52 Å)"}, "shortest_distances_of_other_pairs_Å": {"Al–Al": 3.3}, "lowest_mixture_of_other_formulas": [{"formula": "Sc4C3", "space_group": "I-43d", "share_of_atoms": 0.5, "formation_energy_eV_per_atom": -0.641, "structure_is_from": "the Materials Project"}, {"formula": "Sc2Al2C3", "space_group": "R-3m", "share_of_atoms": 0.5, "formation_energy_eV_per_atom": -0.597, "structure_is_from": "our own calculations"}], "energy_above_that_mixture_meV_per_atom": 22}, "structure": {"cell": {"a": 9.892, "b": 3.295, "c": 10.97}, "sites": [["Sc", "4c", 0.0839, 0.25, 0.0899], ["Sc", "4c", 0.2802, 0.25, 0.3022], ["Sc", "4c", 0.3645, 0.25, 0.0194], ["Al", "4c", 0.0186, 0.25, 0.7034], ["C", "4c", 0.0628, 0.25, 0.3721], ["C", "4c", 0.0769, 0.25, 0.8822], ["C", "4c", 0.2307, 0.25, 0.6389]], "relaxed_in": "r²SCAN", "before_relaxation": {"source": "a calculated one from the Alexandria database", "space_group": "Pnma", "cell": {"a": 9.935, "b": 3.305, "c": 10.995}, "sites": [["Sc", "4c", 0.0842, 0.25, 0.0899], ["Sc", "4c", 0.2807, 0.25, 0.3027], ["Sc", "4c", 0.3649, 0.25, 0.0196], ["Al", "4c", 0.0177, 0.25, 0.7034], ["C", "4c", 0.0637, 0.25, 0.373], ["C", "4c", 0.0764, 0.25, 0.8824], ["C", "4c", 0.2308, 0.25, 0.6396]]}}, "notes_on_the_results": {"notes": ["With a gap as narrow as this crystal's, r²SCAN can put the wrong valley lowest, as it does in Ge.", "Through its 5 C, Sc1 shares edges with 7 Sc, and corners with 8 Sc (Sc–C–Sc 111 to 165°) and 5 Al. Through its 5 C, Sc2 shares edges with 5 Sc and 2 Al, and corners with 11 Sc (Sc–C–Sc 87 to 168°) and 2 Al. Through its 5 C, Sc3 shares edges with 6 Sc and 3 Al, and corners with 7 Sc (Sc–C–Sc 87 to 168°) and 2 Al. Through its 4 C, Al shares edges with 5 Sc, and corners with 9 Sc and 2 Al (Al–C–Al 110°).", "Another structure of this formula, one built by analogy with a form of Y₃AlC₃, in space group Pmma, lies 44 meV per atom above the crystal.", "No moments survive from a start with parallel spins.", "The band gap is indirect, from a point near k = (0.33, 0, 0) to Γ. At their nearest, the two edges' k-points lie 0.21 Å⁻¹ apart. The least direct gap lies at Γ. Here k is in the reciprocal axes of the conventional cell."]}, "run_times": {"relaxation_and_ground_state": ["The learned potential PET-MAD, first guess at the structure, which DFT may not use (28 atoms): 15 s on 4 vCPUs (AMD EPYC).", "r²SCAN single point, 3 runs (28 atoms): from 11 s (40 k-points, light settings) to 21 s (32 k-points, spin-polarised) on 4 vCPUs (Intel Xeon), summing to 51 s.", "r²SCAN single point, 2 runs (28 atoms): 9 s (108 k-points) and 11 s (128 k-points) on 16 vCPUs (Intel Xeon).", "r²SCAN relaxation (28 atoms, 48 k-points, 6 steps): 12 s on 16 vCPUs (Intel Xeon).", "r²SCAN single point with band energies, 4 runs (28 atoms, 84 k-points): from 7 s (bands at 17 k-points) to 19 s (bands at 95 k-points) on 16 vCPUs, summing to 46 s.", "Together these used 25 vCPU-minutes."]}}